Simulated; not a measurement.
{"material": "Nb(110) on Al-ended Ti₂AlN(0001) (211 MAX structure)", "family": "metal films on ceramics with which they would react", "design": {"metal": "Nb(110)", "substrate": "Ti2AlN(0001):Al"}, "interface": "Nb(110) on Al-ended Ti₂AlN(0001) (211 MAX structure)", "metal_structure": "bcc", "model": "A clean film on a clean face, at 0 K. It is strained to a common cell with at least six of its atoms to a layer, and never to a smaller one or a multiple of that, even where the two lattices match, so it usually meets the face at many different sites. The work of adhesion is the work to part them, or twice the metal's surface energy if that is less. The contact angle follows from it by the Young–Dupré equation.", "method": "r²SCAN+rVV10 with PAW at 450 eV, in the DFT code. The learned potential PET-MAD searched for the face's reconstruction and the film's placing, and DFT relaxed the lowest that it found, with the ceramic's lower half held and the film's outer layers rigid. There is no dipole correction. Each material's crystal and surface energy, and an insulator's band edges, were calculated once beforehand, and aren't among this design's timed runs.", "check_against_measurements": {"summary": "This method failed its check. On 45 pairs that would react, changes in the work of adhesion were 1.3 J/m² from those of liquid drops, mostly read at second hand, where 0.45 was allowed and predicting none gives 0.94. Under half of the large changes had the right sign. The drops' works were divided by 0.78, for temperature. A real drop lies on the products of its reaction, while this film lies on the unreacted crystal. The angle was not scored, and the height and any barrier are unchecked.", "properties": {}}, "warnings": ["This face's ending names its highest atoms, or an ionic crystal's highest cation, which needn't make up its whole outer plane."], "work_of_adhesion_J_per_m2": 3.81, "work_to_part_J_per_m2": 3.81, "work_to_part_before_sides_relax_J_per_m2": 4.2, "work_to_part_by_PET_MAD_J_per_m2": 3.33, "given_back_as_sides_relax_J_per_m2": {"film": 0.14, "ceramic": 0.25}, "contact_angle_degrees": 57, "metal_surface_energy_J_per_m2": 2.48, "ceramic_surface_energy_mean_of_both_faces_J_per_m2": 2.55, "first_layer_above_highest_ceramic_atom_angstrom": 2.26, "first_layer_to_nearest_ceramic_atom": {"Nb–Al": {"least_angstrom": 2.67, "mean_angstrom": 2.73, "film_atoms": 10, "film_atoms_near_the_least": 10, "near_means_within_angstrom": 0.35}, "Nb–Ti": {"least_angstrom": 4.53, "mean_angstrom": 4.68, "film_atoms": 10, "film_atoms_near_the_least": 10, "near_means_within_angstrom": 0.35}, "Nb–N": {"least_angstrom": 5.73, "mean_angstrom": 5.85, "film_atoms": 10, "film_atoms_near_the_least": 10, "near_means_within_angstrom": 0.35}}, "in_the_top_angstrom_of_a_cell_of_the_bare_face": "1 Al", "area_angstrom2": 76.4, "film_principal_strains": [0.045, -0.0475], "angle_as_laid_between_film_shortest_in_plane_bond_and_face_shortest_repeat_degrees": 15.3, "k_mesh": [4, 3, 1], "crystals": ["Ti₂AlN is indexed in P63/mmc, with a = 2.971 Å, c = 13.601 Å, as DFT relaxed it. It started from the Materials Project's entry mp-4978, which PET-MAD relaxed first."], "structure_relaxed_by_PET_MAD": {"cell_angstrom": [[1.485, 7.719, 0.0], [-8.913, 5.146, 0.0], [0.0, 0.0, 31.759]], "elements": ["Al", "Al", "Al", "Al", "Al", "Al", "Al", "Al", "Al", "Al", "Ti", "Ti", "Ti", "Ti", "Ti", "Ti", "Ti", "Ti", "Ti", "Ti", "N", "N", "N", "N", "N", "N", "N", "N", "N", "N", "Ti", "Ti", "Ti", "Ti", "Ti", "Ti", "Ti", "Ti", "Ti", "Ti", "Al", "Al", "Al", "Al", "Al", "Al", "Al", "Al", "Al", "Al", "Ti", "Ti", "Ti", "Ti", "Ti", "Ti", "Ti", "Ti", "Ti", "Ti", "N", "N", "N", "N", "N", "N", "N", "N", "N", "N", "Ti", "Ti", "Ti", "Ti", "Ti", "Ti", "Ti", "Ti", "Ti", "Ti", "Nb", "Nb", "Nb", "Nb", "Nb", "Nb", "Nb", "Nb", "Nb", "Nb", "Nb", "Nb", "Nb", "Nb", "Nb", "Nb", "Nb", "Nb", "Nb", "Nb", "Nb", "Nb", "Nb", "Nb", "Nb", "Nb", "Nb", "Nb", "Nb", "Nb", "Nb", "Nb", "Nb", "Nb", "Nb", "Nb", "Nb", "Nb", "Nb", "Nb"], "positions_angstrom": [[-7.384, 6.128, 16.893], [-5.682, 8.407, 16.84], [-6.462, 3.34, 16.964], [-4.536, 5.857, 16.857], [-2.664, 8.135, 16.818], [-3.773, 3.083, 16.866], [-1.674, 5.673, 16.897], [-1.317, 1.416, 16.882], [0.261, 3.639, 16.914], [-7.695, 11.356, 16.931], [-5.928, 6.864, 14.588], [-4.392, 9.435, 14.646], [-4.496, 4.278, 14.555], [-2.988, 6.784, 14.571], [-2.971, 1.697, 14.569], [-1.479, 4.242, 14.593], [-0.054, 6.886, 14.624], [0.034, 1.77, 14.586], [-7.377, 9.48, 14.62], [-7.469, 4.326, 14.607], [-7.409, 7.749, 13.431], [-5.922, 10.305, 13.452], [-5.962, 5.148, 13.422], [-4.451, 7.719, 13.429], [-4.454, 2.563, 13.395], [-2.976, 5.11, 13.414], [-1.503, 7.707, 13.412], [-1.482, 2.565, 13.406], [-0.003, 5.152, 13.469], [-0.021, 0.018, 13.45], [-7.435, 6.011, 12.269], [-5.936, 8.588, 12.28], [-5.959, 3.426, 12.273], [-4.466, 5.996, 12.257], [-2.98, 8.561, 12.267], [-2.97, 3.421, 12.261], [-1.48, 5.99, 12.271], [-1.481, 0.849, 12.271], [0.01, 3.445, 12.273], [-7.436, 11.155, 12.288], [-5.942, 6.861, 10.035], [-4.456, 9.434, 10.035], [-4.456, 4.288, 10.035], [-2.971, 6.861, 10.035], [-2.971, 1.715, 10.035], [-1.485, 4.288, 10.035], [0.0, 6.861, 10.035], [0.0, 1.715, 10.035], [-7.427, 9.434, 10.035], [-7.427, 4.288, 10.035], [-7.429, 6.005, 7.791], [-5.944, 8.578, 7.791], [-5.944, 3.432, 7.791], [-4.458, 6.005, 7.791], [-2.973, 8.578, 7.791], [-2.973, 3.432, 7.791], [-1.487, 6.005, 7.791], [-1.487, 0.859, 7.791], [-0.002, 3.432, 7.791], [-7.429, 11.151, 7.791], [-7.43, 7.721, 6.629], [-5.944, 10.294, 6.629], [-5.944, 5.148, 6.629], [-4.459, 7.721, 6.629], [-4.459, 2.575, 6.629], [-2.973, 5.148, 6.629], [-1.488, 7.721, 6.629], [-1.488, 2.575, 6.629], [-0.002, 5.148, 6.629], [-0.002, 0.002, 6.629], [-5.944, 6.863, 5.5], [-4.458, 9.436, 5.5], [-4.458, 4.29, 5.5], [-2.973, 6.863, 5.5], [-2.973, 1.717, 5.5], [-1.487, 4.29, 5.5], [-0.002, 6.863, 5.5], [-0.002, 1.717, 5.5], [-7.429, 9.436, 5.5], [-7.429, 4.29, 5.5], [-1.578, 14.092, 19.187], [-0.943, 11.132, 19.168], [-0.782, 8.121, 19.173], [1.262, 13.03, 19.244], [-4.422, 14.688, 19.196], [-3.77, 11.968, 19.198], [-3.637, 9.223, 19.096], [1.676, 10.054, 19.261], [-6.708, 12.502, 19.212], [-4.94, 17.479, 19.12], [-0.389, 14.954, 21.564], [0.056, 12.066, 21.576], [0.499, 9.214, 21.577], [0.962, 6.405, 21.572], [-3.217, 15.735, 21.555], [-2.738, 12.881, 21.583], [-2.311, 10.056, 21.53], [-6.022, 16.448, 21.581], [-5.561, 13.606, 21.588], [-5.119, 10.805, 21.553], [-1.571, 13.889, 23.928], [-1.125, 11.059, 23.928], [-0.68, 8.228, 23.928], [1.252, 13.117, 23.928], [-4.393, 14.661, 23.928], [-3.948, 11.83, 23.928], [-3.502, 9.0, 23.928], [1.697, 10.287, 23.928], [-6.77, 12.602, 23.928], [-4.839, 17.491, 23.928], [-0.383, 14.918, 26.259], [0.063, 12.088, 26.259], [0.509, 9.258, 26.259], [0.954, 6.427, 26.259], [-3.205, 15.69, 26.259], [-2.759, 12.86, 26.259], [-2.314, 10.029, 26.259], [-6.027, 16.462, 26.259], [-5.582, 13.632, 26.259], [-5.136, 10.801, 26.259]]}, "structure_relaxed_by_DFT": {"cell_angstrom": [[1.485, 7.719, 0.0], [-8.913, 5.146, 0.0], [0.0, 0.0, 31.759]], "elements": ["Al", "Al", "Al", "Al", "Al", "Al", "Al", "Al", "Al", "Al", "Ti", "Ti", "Ti", "Ti", "Ti", "Ti", "Ti", "Ti", "Ti", "Ti", "N", "N", "N", "N", "N", "N", "N", "N", "N", "N", "Ti", "Ti", "Ti", "Ti", "Ti", "Ti", "Ti", "Ti", "Ti", "Ti", "Al", "Al", "Al", "Al", "Al", "Al", "Al", "Al", "Al", "Al", "Ti", "Ti", "Ti", "Ti", "Ti", "Ti", "Ti", "Ti", "Ti", "Ti", "N", "N", "N", "N", "N", "N", "N", "N", "N", "N", "Ti", "Ti", "Ti", "Ti", "Ti", "Ti", "Ti", "Ti", "Ti", "Ti", "Nb", "Nb", "Nb", "Nb", "Nb", "Nb", "Nb", "Nb", "Nb", "Nb", "Nb", "Nb", "Nb", "Nb", "Nb", "Nb", "Nb", "Nb", "Nb", "Nb", "Nb", "Nb", "Nb", "Nb", "Nb", "Nb", "Nb", "Nb", "Nb", "Nb", "Nb", "Nb", "Nb", "Nb", "Nb", "Nb", "Nb", "Nb", "Nb", "Nb"], "positions_angstrom": [[-7.339, 6.098, 16.892], [-5.697, 8.42, 16.831], [-6.405, 3.331, 16.926], [-4.519, 5.874, 16.848], [-2.688, 8.178, 16.814], [-3.708, 3.124, 16.873], [-1.656, 5.74, 16.858], [-1.277, 1.336, 16.877], [0.234, 3.619, 16.883], [-7.636, 11.314, 16.875], [-5.935, 6.868, 14.592], [-4.399, 9.428, 14.639], [-4.503, 4.277, 14.577], [-2.996, 6.802, 14.575], [-2.964, 1.689, 14.575], [-1.49, 4.244, 14.608], [-0.052, 6.886, 14.632], [0.041, 1.755, 14.599], [-7.38, 9.467, 14.615], [-7.465, 4.317, 14.605], [-7.409, 7.747, 13.434], [-5.921, 10.305, 13.454], [-5.963, 5.149, 13.431], [-4.454, 7.717, 13.43], [-4.452, 2.562, 13.418], [-2.981, 5.11, 13.433], [-1.505, 7.706, 13.423], [-1.478, 2.562, 13.429], [-0.003, 5.151, 13.476], [-0.022, 0.014, 13.455], [-7.436, 6.01, 12.265], [-5.935, 8.59, 12.269], [-5.948, 3.427, 12.265], [-4.463, 5.995, 12.254], [-2.975, 8.571, 12.259], [-2.968, 3.422, 12.259], [-1.484, 5.992, 12.269], [-1.484, 0.853, 12.266], [0.002, 3.442, 12.268], [-7.436, 11.156, 12.276], [-5.942, 6.861, 10.035], [-4.456, 9.434, 10.035], [-4.456, 4.288, 10.035], [-2.971, 6.861, 10.035], [-2.971, 1.715, 10.035], [-1.485, 4.288, 10.035], [0.0, 6.861, 10.035], [0.0, 1.715, 10.035], [-7.427, 9.434, 10.035], [-7.427, 4.288, 10.035], [-7.429, 6.005, 7.791], [-5.944, 8.578, 7.791], [-5.944, 3.432, 7.791], [-4.458, 6.005, 7.791], [-2.973, 8.578, 7.791], [-2.973, 3.432, 7.791], [-1.487, 6.005, 7.791], [-1.487, 0.859, 7.791], [-0.002, 3.432, 7.791], [-7.429, 11.151, 7.791], [-7.43, 7.721, 6.629], [-5.944, 10.294, 6.629], [-5.944, 5.148, 6.629], [-4.459, 7.721, 6.629], [-4.459, 2.575, 6.629], [-2.973, 5.148, 6.629], [-1.488, 7.721, 6.629], [-1.488, 2.575, 6.629], [-0.002, 5.148, 6.629], [-0.002, 0.002, 6.629], [-5.944, 6.863, 5.5], [-4.458, 9.436, 5.5], [-4.458, 4.29, 5.5], [-2.973, 6.863, 5.5], [-2.973, 1.717, 5.5], [-1.487, 4.29, 5.5], [-0.002, 6.863, 5.5], [-0.002, 1.717, 5.5], [-7.429, 9.436, 5.5], [-7.429, 4.29, 5.5], [-1.543, 14.085, 19.18], [-0.923, 11.147, 19.183], [-0.802, 8.133, 19.165], [1.263, 13.052, 19.206], [-4.406, 14.699, 19.213], [-3.767, 11.99, 19.201], [-3.66, 9.239, 19.103], [1.687, 10.052, 19.256], [-6.744, 12.495, 19.207], [-4.946, 17.502, 19.138], [-0.379, 14.947, 21.535], [0.07, 12.07, 21.532], [0.493, 9.217, 21.546], [0.96, 6.41, 21.549], [-3.208, 15.734, 21.534], [-2.729, 12.896, 21.541], [-2.309, 10.068, 21.518], [-6.022, 16.453, 21.544], [-5.565, 13.621, 21.554], [-5.111, 10.819, 21.546], [-1.564, 13.889, 23.846], [-1.118, 11.059, 23.846], [-0.673, 8.229, 23.846], [1.258, 13.117, 23.846], [-4.386, 14.661, 23.846], [-3.941, 11.831, 23.846], [-3.495, 9.001, 23.846], [1.704, 10.287, 23.846], [-6.763, 12.603, 23.846], [-4.832, 17.491, 23.846], [-0.376, 14.918, 26.176], [0.07, 12.088, 26.176], [0.516, 9.258, 26.176], [0.961, 6.428, 26.176], [-3.198, 15.69, 26.176], [-2.752, 12.86, 26.176], [-2.307, 10.03, 26.176], [-6.02, 16.462, 26.176], [-5.575, 13.632, 26.176], [-5.129, 10.802, 26.176]]}, "notes_on_the_results": {"warnings": ["By PET-MAD's energies of known phases, these two would react, by 0.04 eV an atom. This is their contact before any new phase has grown."]}, "run_times": ["search of a film's placings with PET-MAD (120 atoms): 50 s on 16 vCPUs (Intel Xeon).", "r²SCAN+rVV10 relaxation of a slab, 5 runs (40 to 120 atoms): 34 to 418 s each on 16 vCPUs (AMD EPYC)."]}